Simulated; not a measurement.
{"formula": "BaSn2IF5", "space_group": "Pmma", "property": "large polarons", "method": {"name": "r²SCAN, by Fröhlich's model and Feynman's solution of it, from the band masses, the Born charges and the vibrations at Γ", "program": "dft", "known_error": "In our tests on six simple semiconductors and halides, the electrons' coupling lay within 20% of the value that follows from measurements in five (listed by Devreese, arXiv:cond-mat/0004497) and was half of it in CuCl (whose measured phonon we took from memory), and holes, edges of d or f bands and compounds of Pb, Bi or Po weren't tested."}, "notes": ["The values leave out spin–orbit coupling.", "The remaining notes are on the crystal's structure and ground state.", "The gap of a halide in r²SCAN is typically 25 to 35% too narrow, by our tests.", "With spin–orbit coupling a gap in r²SCAN is usually too narrow, so it needn't be nearer the real one than the gap without."], "caution": "Some of these results are doubtful; see the notes after them.", "structure": {"cell": {"a": 9.259, "b": 4.251, "c": 9.384}, "sites": [["Ba", "2e", 0.25, 0, 0.0307], ["Sn", "4j", 0.0386, 0.5, 0.7084], ["I", "2e", 0.25, 0, 0.4233], ["F", "2f", 0.25, 0.5, 0.8372], ["F", "4i", 0.0597, 0, 0.8096], ["F", "4j", 0.0975, 0.5, 0.1159]], "relaxed_in": "r²SCAN", "starting_structure": "a calculated one from the Open Quantum Materials Database"}, "values": {"electron_frohlich_coupling": null, "electron_polaron_binding_meV": null, "electron_polaron_mass_m_e": null, "hole_frohlich_coupling": null, "hole_polaron_binding_meV": null, "hole_polaron_mass_m_e": null, "mean_longitudinal_polar_phonon_meV": null}, "ground_state": {"method": "r²SCAN", "program": "dft", "energy_above_hull_meV_per_atom": 0, "magnetic_order": "none"}, "notes_on_the_results": {"notes": ["A vibration at Γ is imaginary, at 49i cm⁻¹, so the crystal would distort. That vibration's kinetic energy is 56% Sn, 21% F and 18% I. The model can't be solved with that vibration. ε∞, which doesn't depend on the vibrations, is 4.01."]}, "run_times": {"this_property": ["r²SCAN DFPT Γ-point phonons, permittivity and Born charges with their ground state (18 atoms, 40 k-points, further k-points of its own for the field's response): 76 s on 16 vCPUs (AMD EPYC).", "r²SCAN single point with band energies (18 atoms, 24 k-points, bands at 56 k-points): 19 s on 16 vCPUs (Intel Xeon).", "Together these used 25 vCPU-minutes."]}}